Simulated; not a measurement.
{"formula": "GeS", "space_group": "Pnma", "property": "quasiparticle band gap", "method": {"name": "G₀W₀ from r²SCAN, without phonons or spin–orbit coupling, but for the values that name the coupling", "program": "dft", "known_error": "In our tests on 44 semiconductors without heavy atoms, none an oxide, G₀W₀ from r²SCAN missed the measured band gap by 0.15 eV on average, and was more often too wide."}, "notes": ["For the gap with spin–orbit coupling, each band edge is moved as the coupling moves it in r²SCAN.", "The DFT code gives the quasiparticle levels, and our own scripts extrapolate them in plane waves and k-points and interpolate them onto a denser mesh of k-points.", "Coordinates of k are in the reciprocal axes of the conventional cell."], "values": {"band_gap_eV": 1.83, "gap_type": "direct, or nearly so", "valence_top_at": "Γ", "conduction_bottom_at": "Γ", "least_direct_gap_eV": 1.83, "numerical_error_eV": 0.06, "quasiparticle_weight_at_valence_top": 0.76, "quasiparticle_weight_at_conduction_bottom": 0.79, "gap_between_the_same_states_in_r²SCAN_eV": 1.31, "gap_between_the_same_states_with_bare_exchange_eV": 6.3, "band_gap_with_spin_orbit_eV": 1.83, "least_direct_gap_with_spin_orbit_eV": 1.83}, "measured": ["The measured band gap is 1.69 eV, an indirect gap, extrapolated to 0 K, by optical absorption, on an exfoliated flake, taken here to be of the form with space group Pnma (Tołłoczko et al., Materials Advances, 2020).", "The measured least direct gap is 1.7 eV, at 20 K, by photoreflectance, on an as-grown bulk sample (Tołłoczko et al., Materials Advances, 2020).", "A measured gap includes the effects of vibrations and of spin–orbit coupling, which usually narrow it, and an optical one is lower again by the exciton's binding. Where the gap is indirect, a value that isn't said to be direct or indirect may be the lowest direct gap.", "Measured: band gap 1.8 eV (300 K).", "Measured: band gap 1.77 eV (298 K).", "Measured: band gap 1.65 eV.", "Measured: smallest direct gap 1.6 eV (single crystal, room-temperature absorption).", "Measured: smallest direct gap 1.59 eV (single crystal, 295 K, photoreflectance)."], "structure": {"cell": {"a": 10.573, "b": 3.605, "c": 4.424}, "sites": [["Ge", "4c", 0.1244, 0.25, 0.1302], ["S", "4c", 0.3476, 0.25, 0.9902]], "relaxed_in": "r²SCAN+rVV10", "starting_structure": "a measured one from the Crystallography Open Database"}, "ground_state": {"method": "r²SCAN+rVV10", "program": "dft", "energy_above_hull_meV_per_atom": 20, "band_gap_eV": 1.29, "magnetic_order": "none"}, "notes_on_the_results": {"notes": ["G₀W₀ starts from r²SCAN without rVV10, whose gap on this structure is 1.31 eV.", "Other k-points, in another valley or along a flat band, lie so near an edge in energy that whether the gap is direct is too close to tell. Taken at face value, the conduction band is about as high at a point near k = (0, 0.33, 0) as at Γ.", "On 96 k-points, with the screening and the empty bands cut off at 100 eV, G₀W₀'s gap is an unconverged 1.68 eV. Extrapolating the mesh, from 64 and 96 points, changes that by −0.02 eV. Extrapolating the basis, by runs with harder PAW files and cutoffs of up to 260 eV on a coarser mesh, and by a remainder that is fitted to higher cutoffs in small cells, changes it by +0.17 eV. The numerical error is about ±0.06 eV, mostly from the basis.", "Spin–orbit coupling changes r²SCAN's gap by under 0.02 eV."]}, "run_times": {"this_property": ["G₀W₀@r²SCAN quasiparticle energies with their ground state, 2 runs (8 atoms, 423 bands, 100 eV screening cutoff): 24 s (64 k-points) and 43 s (96 k-points) on 16 vCPUs (Intel Xeon).", "G₀W₀@r²SCAN quasiparticle energies with their ground state, 4 runs (8 atoms, 6 k-points): from 7 s (423 bands, 100 eV screening cutoff) to 88 s (1,645 bands, 260 eV screening cutoff) on 4 vCPUs (AMD EPYC), summing to 2.4 min.", "r²SCAN+rVV10 single point with band energies (8 atoms, 60 k-points, bands at 39 k-points): 11 s on 4 vCPUs (Intel Xeon Platinum 8375C).", "r²SCAN single point, 2 runs (8 atoms): 4 s (60 k-points) and 7 s (240 k-points) on 4 vCPUs (AMD EPYC).", "r²SCAN single point with band energies, 2 runs (8 atoms, 60 k-points): 4 s (bands at 14 k-points) and 10 s (bands at 100 k-points) on 4 vCPUs (AMD EPYC).", "r²SCAN+SOC single point with band energies (8 atoms, 60 k-points, with a search for the band edges over many further k-points): 8 s on 16 vCPUs (AMD EPYC).", "Together these used 32 vCPU-minutes."]}}